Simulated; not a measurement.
{"fragment": "Ru", "formula": "Ru", "covered_by": "NH*, 10 in the cell, or 9.8 a nm²", "face": "Ru(0001)", "about": "Part of a network of reactions for the thermal atomic layer deposition of Ru on itself. The slab was cut from the crystal at rev-vdW-DF2's lattice (a = 2.711, c = 4.276 Å), and is 6.4 Å thick, with its lowest 50% of atoms held. In rev-vdW-DF2's tests of this slab with Cl, CO and an adatom, a finer k-mesh than the energies' moved an energy of adsorption by up to 0.01 eV (0.5%), a wider cell (where the site was the same) by 0.01 eV (0.6%), and more held layers by 0.07 eV (3.3%), where the percentages are of those energies' mean size.", "method": "Plane-wave PAW DFT in our DFT code. rev-vdW-DF2 made the structures and vibrations, from starts that learned potentials proposed, and r²SCAN+rVV10, optB88-vdW and RPBE are single points on those structures. optB88-vdW is close kin to rev-vdW-DF2, so their agreement shows little. RPBE has no dispersion, so it binds large fragments too weakly, to the slab and to each other. A star marks what is adsorbed. Energies are electronic, with no zero-point energy unless they say so. PET-MAD ran with D3 dispersion. The slab is Ru64, with its lowest 32 atoms held, in a cell of 1.02 nm² by 22.5 Å, with a dipole correction. Its k-mesh is 2×2 shifted for structures and 3×3 shifted for energies, which are extrapolated from a Gaussian smearing of 0.2 eV. Each energy had a search for lower electronic states. rev-vdW-DF2's also tested for a magnet, and the other methods have spin only where it found one. In a bond or a structure the slab's atoms are marked (s) and the layer's (l), and z is from the slab's highest atom under the layer alone. Atoms count as bonded within 1.22 times the sum of their covalent radii plus 0.1 Å, and hollows of different stacking aren't told apart. Wavenumbers are with the slab held still, so by the reduced mass the stretch of a bond to one of its atoms is too low, by up to about half where that atom is much the lighter. The layer is held still too, so the stretch of a heavy atom's bond to one of its light atoms can be several times too low. The layer's copies are spectators, and whatever the equation names is added to them. Every structure has that same count, which stay whole on the slab but are arranged anew, and its energy is taken against the layer alone, as its own search arranged it, which needn't be the lowest way. What is added can squeeze the spectators into the rest of a small cell, which can cost more than on a wide face at this coverage. Only a metal atom that is added, bare or in a complex, may bond to spectators, and not if one of its ligands is their like. Any other bond to one counts as another species, and so as another step. Whether such a layer would form, or last at a process's temperature, isn't tested here.", "the_layer_alone_in_rev-vdW-DF2": {"copies_by_their_bonds": {"N to 3 Ru": 10}}, "known_errors": ["Against 9 binding energies of H, O and small molecules on Ru, Rh and Ir, derived from measurements, the mean absolute error was 0.33 eV (29% of the mean size) in rev-vdW-DF2, 0.49 (43%) in r²SCAN+rVV10, 0.33 (29%) in optB88-vdW and 0.29 (25%) in RPBE. In rev-vdW-DF2, all of them were too strong. RPBE's error is mostly that of NH₃ and two alkanes, which it binds too weakly or not at all. In rev-vdW-DF2, 7 differences between them of over 0.2 eV (0.61 on average) were 25% off, and 100% had the right sign. So rev-vdW-DF2 missed our pass mark (0.2 eV and 25%, with differences under 50% off and 85% right in sign). Trends between faces are barely tested. No measured case had a halogen, a precursor or a large ligand, or was on Mo or a compound.", "That check is of clean faces. Among spectators only two values were checked, water's binding among O on Ru and CO's barrier to burning among O on Rh (with 0.44 of a layer, against the measured 0.5), and the mean absolute error was 0.18 eV (20% of the mean size) in rev-vdW-DF2, 0.33 (37%) in r²SCAN+rVV10, 0.18 (21%) in optB88-vdW and 0.27 (30%) in RPBE. These are too few for a pass.", "A lower arrangement may exist. A fragment that is no step's reactant has seldom had such a start.", "Of 161 random states and tops on covered faces, a search twice as long from another seed found one lower by over 0.1 eV for 29 (18%), by 1.12 eV at most, and only a higher one for 25. It found one for 1 of the 2 that had none.", "In 14 random cases with no spin in the narrower cells, VASP's r²SCAN+rVV10 gave the saddles' heights over their two ends within 0.008 eV of this program's on average (1.0% of their mean size), and 0.04 eV at worst."], "search": "The learned potential PET-MAD relaxed 72 starts, and then 32 changes to the lowest. Some were set aside, as two spectators came within bonding distance (1 start). Another learned potential relaxed the lowest again. DFT relaxed 4 of the proposed structures.", "reaction": "Ru(solid) → Ru*", "its_energy_eV": {"covered": {"rev-vdW-DF2": 2.37, "r²SCAN+rVV10": 2.49, "optB88-vdW": 2.25, "RPBE": 2.35, "range": "0.24 eV, 10% of their mean size (0.24 eV without RPBE)", "signs": "agree"}, "clean": {"rev-vdW-DF2": 1.34, "r²SCAN+rVV10": 1.37, "optB88-vdW": 1.26, "RPBE": 1.24}}, "rise_from_the_clean_face_eV": {"rev-vdW-DF2": 1.03, "r²SCAN+rVV10": 1.12, "optB88-vdW": 0.99, "RPBE": 1.12, "range": "0.13 eV, 12% of their mean size (0.13 eV without RPBE)", "signs": "agree"}, "in_rev-vdW-DF2": {"bonded": "Ru to 3 Ru; Ru to a spectator's N (×2)", "bonded_on_the_clean_face": "Ru to 3 Ru", "bonds_to_the_slab_Å": {"Ru1–Ru(s)": [2.38, 2.55, 2.57]}, "bader_charge_e": 0.41, "work_function_eV": {"the_layer_alone": 2.71, "with_it": 2.96}, "wavenumbers_cm-1": "129 224 256", "to_the_nearest_spectators_Å": ["Ru1–N(l) 1.99", "Ru1–N(l) 2.01", "Ru1–N(l) 3.23"], "structure_Å": "Ru1 0.00 0.00 1.76; Ru(s) -1.06 -0.48 -0.31; Ru(s) 0.30 1.84 -0.01; Ru(s) 1.65 -0.56 -0.09; N(l) 1.04 -1.68 1.54; N(l) -1.04 1.70 1.56; N(l) 1.78 2.62 1.11"}, "run_times": ["a search for a fragment's layers with the learned potential PET-MAD (104 atoms): 1,012 s on 16 vCPUs (AMD EPYC).", "anneals by molecular dynamics, and relaxations with a learned potential, and not DFT (84 atoms): 112 s on one shared H100.", "relaxations with a learned potential, and not DFT, 2 runs (84 to 85 atoms): 1 s each on one shared H100.", "rev-vdW-DF2 relaxation of a slab in our DFT code, 8 runs (84 to 85 atoms): 34 to 145 s each on 16 vCPUs (AMD EPYC, Intel Xeon).", "rev-vdW-DF2 single point on a slab in our DFT code, with a search for lower electronic states, 3 runs (84 to 85 atoms): 15 to 871 s each on 16 vCPUs (AMD EPYC, Intel Xeon).", "a search for a fragment's poses with the learned potential PET-MAD (65 atoms): 34 s on 16 vCPUs (AMD EPYC).", "a search for a fragment's poses among spectators with the learned potential PET-MAD (85 atoms): 174 s on 16 vCPUs (Intel Xeon).", "r²SCAN+rVV10 single point on a slab in our DFT code, with a search for lower electronic states, 2 runs (84 to 85 atoms): 114 to 229 s each on 16 vCPUs (AMD EPYC).", "optB88-vdW single point on a slab in our DFT code, with a search for lower electronic states, 2 runs (84 to 85 atoms): 36 to 59 s each on 16 vCPUs (AMD EPYC, Intel Xeon).", "RPBE single point on a slab in our DFT code, with a search for lower electronic states, 2 runs (84 to 85 atoms): 31 to 47 s each on 16 vCPUs (AMD EPYC, Intel Xeon).", "rev-vdW-DF2 force constants of an adsorbate by finite differences in our DFT code (85 atoms): 124 s on 16 vCPUs (Intel Xeon)."]}